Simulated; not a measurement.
{"formula": "Zr3GeO8", "space_group": "I-42m", "property": "electric field gradients and quadrupole couplings", "method": {"name": "r²SCAN", "program": "dft", "known_error": "In our tests on 74 crystals, 83 quadrupole couplings of various elements lay typically 10% from the measured ones, and within 25% four times in five, though small ones can be far off."}, "notes": ["The gradients are for atoms at rest. Vzz is the tensor's principal value of largest size. A coupling is the size of eQVzz/h, for the isotope's tabulated quadrupole moment Q (Stone, IAEA, INDC(NDS)-0833, 2021). A site's number counts its element's sites in the structure's order.", "The remaining notes are on the crystal's structure and ground state.", "The gap in r²SCAN is typically 20 to 30% too narrow, by our tests."], "structure": {"cell": {"a": 5.015, "c": 10.493}, "sites": [["Zr", "2a", 0, 0, 0], ["Zr", "4d", 0, 0.5, 0.25], ["Ge", "2b", 0, 0, 0.5], ["O", "8i", 0.1961, 0.1961, 0.1598], ["O", "8i", 0.2132, 0.2132, 0.4113]], "relaxed_in": "r²SCAN", "starting_structure": "a measured one from the Crystallography Open Database"}, "values": {"sites": {"Zr1": {"Vzz_1e21_V_per_m2": -7.76, "asymmetry": 0.0, "isotope": "91Zr", "quadrupole_coupling_size_MHz": 33.0, "highest_NQR_line_MHz": 9.91}, "Zr2": {"Vzz_1e21_V_per_m2": 9.83, "asymmetry": 0.0, "isotope": "91Zr", "quadrupole_coupling_size_MHz": 41.8, "highest_NQR_line_MHz": 12.6}, "Ge": {"Vzz_1e21_V_per_m2": 4.9, "asymmetry": 0.0, "isotope": "73Ge", "quadrupole_coupling_size_MHz": 23.2, "highest_NQR_line_MHz": 3.87}, "O1": {"Vzz_1e21_V_per_m2": -2.39, "asymmetry": 0.6, "Vzz_axis": "at 79° to its shortest bond (to Zr)", "isotope": "17O", "quadrupole_coupling_size_MHz": 1.48, "highest_NQR_line_MHz": 0.419}, "O2": {"Vzz_1e21_V_per_m2": 7.98, "asymmetry": 0.03, "Vzz_axis": "towards a neighbouring Ge", "isotope": "17O", "quadrupole_coupling_size_MHz": 4.94, "highest_NQR_line_MHz": 1.48}}}, "ground_state": {"method": "r²SCAN", "program": "dft", "energy_above_hull_meV_per_atom": 2, "magnetic_order": "none"}, "notes_on_the_results": {"notes": ["By Löwdin's projections, O1's p orbital along the axis of Vzz holds 1.71 electrons, and the two across it 1.63 each on average; O2's p orbital along the axis of Vzz holds 1.55 electrons, and the two across it 1.75 each on average. These counts move charge from anions to cations, so they compare only between sites with like neighbours, and to about 0.03 electron. So small an imbalance says little about the gradient."]}, "run_times": {"this_property": ["r²SCAN single point with electric field gradients (12 atoms, 288 k-points): 8 s on 4 vCPUs (AMD EPYC).", "r²SCAN single point (12 atoms, 288 k-points): 10 s on 4 vCPUs (AMD EPYC).", "Together these used 72 vCPU-seconds."]}}